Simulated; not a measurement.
{"formula": "Pd6InGe", "space_group": "P4/mmm", "property": "optical response and colour of a metal", "method": {"name": "r²SCAN", "program": "dft", "known_error": "In our tests on 21 metals, its reflectance near 633 nm missed the measured one by 4 percentage points in the median, but by 19 to 28 in copper, TiN and AuAl₂, and in an earlier test by 38 in VN."}, "notes": ["The spectrum is that of independent particles, without local fields or spin–orbit coupling. The free electrons' damping isn't calculated, but taken as 0.1 eV. The transitions between bands are smeared by 0.1 eV, and their lifetimes, which would smooth peaks and dips, are left out.", "A reflectance is a flat surface's at normal incidence, and the colour is that of its mirror reflection in daylight. They and ε are means over polarisations. The film is free-standing and has that mean ε, and the sunlight is AM1.5G. The sphere is far smaller than the wavelength, and a value for a range is a mean over photon energy.", "The lowest plasmon is taken as the first energy at which ε₁ rises through zero with an ε₂ under 2, or under 5 if that zero is sharp."], "values": {"unscreened_plasma_energy_of_free_electrons_eV": 3.92, "least_unscreened_plasma_energy_over_polarisations_eV": 3.87, "polarisation_of_plasmon_and_onset": "none, as they are those of the mean ε", "lowest_plasmon_eV": null, "interband_onset_eV": null, "reflectance_percent": {"450 nm": 63, "550 nm": 67, "633 nm": 68, "650 nm": 67}, "permittivity_at_633_nm": {"ε1": -9.5, "ε2": 41}, "interband_ε2": {"0.5 eV": 36, "0.75 eV": 38, "1 eV": 28, "1.25 eV": 35, "1.5 eV": 42, "2 eV": 37, "3 eV": 13, "5 eV": 5.5}, "plasmonic_quality_−ε1/ε2_at_633_nm": 0.23, "colour_CIELAB": {"L*": 86, "a*": 0, "b*": 3, "C*": 3}, "sunlight_absorbed_by_an_opaque_piece_percent": 37, "daylight_through_a_10_nm_film_percent": 14, "width_of_hyperbolic_range_eV": 0.0, "absorption_of_a_small_sphere_in_water_um2_per_um3": {"400 to 700 nm": 12, "700 to 1350 nm": 3.1}, "mean_interband_ε2_from_800_to_2500_nm": 35}, "structure": {"cell": {"a": 3.962, "c": 7.842}, "sites": [["Pd", "1a", 0, 0, 0], ["Pd", "1b", 0, 0, 0.5], ["Pd", "4i", 0, 0.5, 0.2606], ["In", "1c", 0.5, 0.5, 0], ["Ge", "1d", 0.5, 0.5, 0.5]], "relaxed_in": "r²SCAN", "starting_structure": "a calculated one from the Alexandria database"}, "ground_state": {"method": "r²SCAN", "program": "dft", "energy_above_hull_meV_per_atom": 62, "magnetic_order": "none"}, "notes_on_the_results": {"notes": ["The free electrons' plasma energy is 3.92 eV (3.9 across c and 4.0 along c). The mean ε₁ first rises through zero at 0.59 eV, but with an ε₂ of 47 that is too damped to count as a plasmon. The mean ε has no plasmon up to 24 eV.", "Up to 8 eV, the mean ε₂ of the transitions between bands has local peaks of 41 at 0.6 eV and 44 at 1.7 eV. It is already over 1 at 0.3 eV, the lowest energy that is looked at, so no onset is given.", "The absorption of a small sphere of it in water has no strong, clear peak between 0.5 and 5 eV, but rises to 87 μm² per μm³ by 5 eV. The sphere's plasmon needs ε₁ near −3.5 and a small ε₂.", "From 0.66 eV to 0.92 eV, ε₁ is negative for one polarisation and positive for another, and that is the widest of several such stretches. But to count as hyperbolic it has to be larger in size than ε₂ in both, and no such range is 0.05 eV wide. Within that stretch it comes nearest at 0.80 eV, where ε is 7.1 + 34i across c and −6.4 + 45i along c."]}, "run_times": {"this_property": ["r²SCAN single point with independent-particle optics (8 atoms, 486 k-points, 137 bands, k·p interpolation between the k-points): 1.8 min on 4 vCPUs (AMD EPYC)."]}}